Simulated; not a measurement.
{"formula": "ZnSe", "space_group": "R3m", "property": "piezoelectric response", "method": {"name": "r²SCAN, from the Berry phases and stresses of strained cells, the Born charges and the vibrations at Γ, at 0 K", "program": "dft", "known_error": "In our tests of r²SCAN on three crystals like wurtzite, d₃₃ was 2 to 20% from the measured one, and a soft crystal's coefficients, or those whose electrons' and atoms' parts largely cancel, can be much further off."}, "notes": ["The coefficients are the independent ones of one domain, in Voigt's notation, with x along a and y in the plane of a and b. e is for a held strain, and d for a free crystal. Both change sign in the inverted crystal.", "The remaining notes are on the crystal's structure and ground state.", "The gap in r²SCAN is typically 20 to 30% too narrow, by our tests."], "caution": "Some of these results are doubtful; see the notes after them.", "values": {"largest_longitudinal_e_C_per_m2": 0.05, "largest_longitudinal_d_pC_per_N": 0.6, "largest_shear_d_pC_per_N": 1.4, "size_of_hydrostatic_d_pC_per_N": 0.5, "largest_longitudinal_g_mV_m_per_N": 7.7, "largest_thickness_coupling_k2_percent": 0.0, "largest_shear_thickness_coupling_k2_percent": 0.1, "largest_clamped_film_e31f_C_per_m2": 0.06, "largest_harvesting_figure_GPa": 0.04, "e_C_per_m2": {"e15": -0.03, "e22": 0.0, "e31": -0.05, "e33": 0.01}, "d_pC_per_N": {"d15": -1.4, "d22": 0.0, "d31": -0.4, "d33": 0.3}, "elastic_constants_GPa": {"C11": 107, "C12": 49.1, "C13": 37.0, "C33": 126, "C44": 24.9, "C14": 2.0}}, "structure": {"cell": {"a": 4.001, "c": 49.239}, "sites": [["Zn", "3a", 0, 0, 0], ["Zn", "3a", 0, 0, 0.1334], ["Zn", "3a", 0, 0, 0.2668], ["Zn", "3a", 0, 0, 0.4001], ["Zn", "3a", 0, 0, 0.5335], ["Se", "3a", 0, 0, 0.0499], ["Se", "3a", 0, 0, 0.1833], ["Se", "3a", 0, 0, 0.3166], ["Se", "3a", 0, 0, 0.45], ["Se", "3a", 0, 0, 0.5834]], "relaxed_in": "r²SCAN", "starting_structure": "a calculated one from the Alexandria database"}, "ground_state": {"method": "r²SCAN", "program": "dft", "energy_above_hull_meV_per_atom": 0, "magnetic_order": "none"}, "notes_on_the_results": {"notes": ["The longitudinal e is largest in size along (x, y, z) = (0.00, −0.84, 0.54), at −0.05 C/m². Of that, +0.38 comes from the electrons with the atoms held, and −0.43 from the atoms' shifts, to which the vibration at 206 cm⁻¹ (53% Zn and 47% Se, by kinetic energy) gives −0.22.", "A plate's most nearly longitudinal thickness vibration has a coupling k² of under 0.1%, however the plate is cut. A shear thickness vibration's k² is up to 0.1%, with the normal along (x, y, z) = (0.00, 1.00, 0.01). Its motion is along (x, y, z) = (0.00, 0.02, 1.00), with an e of 0.03 C/m² in size and a stiffness at zero field of 24.8 GPa. The static permittivity along that normal is 9.2.", "In a film that its substrate holds in the plane, the transverse coefficient e₃₁,f, which is the charge on its faces for a stretch in the plane, is up to 0.06 C/m² in size, with the film's normal along c. With that normal, e₃₁,f is −0.06 C/m² for any stretch in the plane. Of the −0.06, +0.61 comes from the electrons with the atoms held, and −0.67 from the atoms' shifts, which follow the vibration at 203 cm⁻¹ (55% Zn and 45% Se, by kinetic energy). The harvesting figure e₃₁,f²/ε is under 0.1 GPa.", "In size, the largest longitudinal d is 0.6 pC/N, along (x, y, z) = (0.00, −0.85, 0.53). The largest voltage coefficient g of a plate with electrodes on its faces, which is d over the free crystal's permittivity, both along its normal, is 7.7 mV m/N, along (x, y, z) = (0.00, −0.85, 0.53). The largest shear coefficient of any cut is 1.4 pC/N in size, with the field along any direction normal to c, and the shear in a plane that contains the field. The hydrostatic coefficient, which is the polarisation that an equal pressure on all sides gives, is 0.5 pC/N in size. For a field along the polar axis, in whichever sense gives the larger result, the least of the three principal strain coefficients is −0.3 pC/N. That is no further from zero than its error of 0.8 pC/N, so its sign isn't settled.", "No total e here reaches 0.1 C/m², and two programs' values can differ by 0.02 C/m², so e and the figures that follow from it are rough."]}, "run_times": {"this_property": ["r²SCAN DFPT Γ-point phonons, permittivity and Born charges with their ground state (10 atoms, 100 k-points, further k-points of its own for the field's response): 73 s on 16 vCPUs (Intel Xeon).", "r²SCAN single point with Berry-phase polarisation (10 atoms, 8×8×8 k-mesh): 48 s on 4 vCPUs (Intel Xeon).", "r²SCAN single point with Berry-phase polarisation, 4 runs (10 atoms, 8×8×8 k-mesh): 29 to 52 s each on 16 vCPUs (Intel Xeon), summing to 2.8 min.", "Together these used 67 vCPU-minutes."]}}